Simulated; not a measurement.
{"formula": "Ba6PdPtIn", "space_group": "P312", "property": "plasma frequency and Fermi velocity", "method": {"name": "r²SCAN", "program": "The DFT code and BoltzTraP2 26.3.1", "known_error": "In our tests on 28 metals, its plasma frequencies missed the measured ones by 13% in the median and were mostly too high, most of all in the magnets Fe and FeSn, at 1.7 and 2.6 times the measured."}, "notes": ["BoltzTraP2 interpolated the bands from 416 irreducible k-points. The sums over the Fermi surface are at 300 K, without spin–orbit coupling. The plasma frequency is Drude's, unscreened. All electrons are taken to have one mean free path λ, which isn't calculated. Correlations that make electrons heavier are left out."], "structure": {"cell": {"a": 8.134, "c": 7.647}, "sites": [["Ba", "6l", 0.028, 0.3369, 0.2338], ["Pd", "1a", 0, 0, 0], ["Pt", "1c", "1/3", "2/3", 0], ["In", "1f", "2/3", "1/3", 0.5]], "relaxed_in": "r²SCAN", "starting_structure": "a calculated one from the Alexandria database"}, "values": {"plasma_frequency_eV": 1.68, "rms_fermi_velocity_1e5_m_per_s": 2.96, "resistivity_times_mean_free_path_1e-16_ohm_m2": 53.9, "lowest_plasma_frequency_eV": 1.58, "highest_plasma_frequency_eV": 1.87, "resistivity_times_mean_free_path_along_best_axis_1e-16_ohm_m2": 42.5, "resistivity_times_mean_free_path_along_worst_axis_1e-16_ohm_m2": 62.4}, "ground_state": {"method": "r²SCAN", "program": "dft", "energy_above_hull_meV_per_atom": 63, "magnetic_order": "none"}, "notes_on_the_results": {"notes": ["The plasma frequency is 1.58 eV in the ab plane and 1.87 along c, with a root mean square of 1.68. On their own k-mesh, these sums have 0.60 states per eV and atom at the Fermi level.", "The resistivity times λ is 62.4 × 10⁻¹⁶ Ω m² in the ab plane and 42.5 along c, with a harmonic mean of 53.9."]}, "run_times": {"this_property": ["r²SCAN single point with band energies (9 atoms, 5×5×5 k-mesh, bands at 34 k-points): 40 s on 4 vCPUs (AMD EPYC).", "r²SCAN single point with band energies, 6 runs (9 atoms, 5×5×5 k-mesh): from 20 s (bands at 70 k-points) to 42 s (bands at 320 k-points) on 16 vCPUs (AMD EPYC), summing to 3.3 min.", "BoltzTraP2, band interpolation and Boltzmann transport, 4 runs (9 atoms, 7 bands): from 2 s (34 irreducible k-points) to 4 s (416 irreducible k-points) on 4 vCPUs (AMD EPYC), summing to 11 s.", "Together these used 56 vCPU-minutes."]}}